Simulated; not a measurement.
{"formula": "MoIBr3", "space_group": "C2/m", "property": "magnetic ground state among collinear orders", "method": {"name": "r²SCAN+U+rVV10 (U = 2.7 eV on Mo)", "program": "dft", "known_error": "On oxides and halides with a U in our tests, it told rightly whether a magnet has a net moment or is an antiferromagnet in 158 of 184, missed measured ordered moments by 0.3 μB on average, and gave an order to 10 of 11 that really have none. Its competing phases and elements may have used any of our builds. Put on one zero, their energies agreed within 0.13 meV per atom in nine of ten, but about one magnetic run in fifty ended in another state."}, "notes": ["The moments are spins alone, and a site's is that within a sphere whose radius is about 0.4 of its atom's shortest bond. That holds only a third to three quarters of a 4d or 5d ion's spin.", "A label such as Br1 counts that element's sites, in the structure's order.", "The values with spin–orbit coupling rest on a further run, with no atom moved and the spins started along c. All the others leave it out.", "The polarisation is averaged over about 0.1 eV."], "caution": "Some of these results are doubtful; see the notes after them.", "values": {"magnetic_order": "ferromagnetic", "kind_of_order_is_decided_in_this_method": true, "net_moment_μB_per_formula_unit": 2.0, "magnetisation_T": 0.15, "site_moments_μB": {"Mo": 2.0, "I": -0.17, "Br1": -0.05, "Br2": -0.14}, "spin_polarisation_at_fermi_level_percent": 100, "whole_band_gap_of_the_insulating_spin_eV": 2.53, "with_spin_orbit": {"sizes_of_spin_moments_μB": {"Mo": 2.01, "I": 0.16}, "net_spin_moment_μB_per_formula_unit": 2.04}, "without_it_on_the_same_k_points": {"sizes_of_spin_moments_μB": {"Mo": 2.0, "I": 0.17}, "net_spin_moment_μB_per_formula_unit": 2.0}, "list_of_orders": [{"order": "parallel spins", "energy_meV_per_magnetic_atom": 0}, {"order": "spins opposed in none of the Mo–Mo pairs at 3.80 Å, none at 3.99 Å, half at 6.12 Å and none at 6.34 Å", "energy_meV_per_magnetic_atom": 18.6}, {"order": "spins opposed in none of the Mo–Mo pairs at 3.80 Å, none at 3.99 Å, all at 6.12 Å and none at 6.34 Å", "energy_meV_per_magnetic_atom": 34}, {"order": "spins opposed in none of the Mo–Mo pairs at 3.80 Å, none at 3.99 Å, none at 6.12 Å and all at 6.34 Å", "energy_meV_per_magnetic_atom": 41}, {"order": "spins opposed in all of the Mo–Mo pairs at 3.80 Å, none at 3.99 Å, half at 6.12 Å and half at 6.34 Å", "energy_meV_per_magnetic_atom": 70}]}, "structure": {"cell": {"a": 12.229, "b": 7.782, "c": 8.681, "beta": 133.07}, "sites": [["Mo", "4g", 0, 0.2439, 0], ["I", "4i", 0.2774, 0, 0.8056], ["Br", "4i", 0.2006, 0, 0.1724], ["Br", "8j", 0.0264, 0.2589, 0.3139]], "relaxed_in": "r²SCAN+U+rVV10 (U = 2.7 eV on Mo)", "starting_structure": "a calculated one, made by putting other elements into a structure from the Materials Project or the Crystallography Open Database and relaxing it with the learned potential PET-OMat"}, "ground_state": {"method": "r²SCAN+U+rVV10", "program": "dft", "energy_above_hull_meV_per_atom": 199}, "notes_on_the_results": {"notes": ["By their coarse meshes of k-points, the list's energies can be several meV off.", "This is the lowest state found from 17 collinear starts. The list's distances and energies, per Mo, are from rougher runs with fewer k-points, on the structure relaxed from parallel spins. With the two compared states relaxed and with the full k-points, the best other state of short period (spins opposed in none of the pairs at 3.80 Å, none at 3.99 Å, all at 6.12 Å and none at 6.34 Å) lies 29 meV per Mo higher. An order that turns over less often, as with two layers up and two down, or unevenly, as with one spin in four, lies closer to parallel spins, at +16.2 meV per Mo with the full k-points, but isn't counted as the best other state. The list leaves out further states, from +70 up.", "The electrons with a U may settle in several states, and this is the lowest that a search found in this cell. A run that starts from free atoms' orbitals, with high parallel spins, ends instead in another metallic state. That lies 11 meV per atom above the lowest state that a search of the orbitals finds, with both on a starting guess that a learned potential had relaxed and DFT hadn't.", "It is a half-metal, with its gap in the minority spin.", "A U works against bonds between atoms of Mo or W, and favours moments in their place. In our tests the U stretched the Mo–Mo pairs of four halides 0.6 to 0.7 Å beyond their measured lengths, which r²SCAN alone missed by 0.2 to 0.3. It stretched two other crystals' by 0.2, and left several as they were. In this crystal, atoms of Mo or W have moments, and their polyhedra share edges or faces. Not all such neighbours really bond. But if these do, their moments, their couplings and the gap may be false, and a form with shorter bonds may be more stable.", "The crystal comes out as a metal with its U, which suits insulators: a U favours moments, and an order of charges or orbitals that would open a gap can be missed."]}}